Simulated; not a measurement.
{"material": "amorphous B₆₀Si₄₀ at 2.282 g/cm³", "nominal_atomic_percent": {"B": 60.0, "Si": 40.0}, "how_its_cells_were_made": "Learned potentials (NEPs) cooled 6 melts of about 100 atoms (starting temperature 2100 to 2400 K) at 4.6 to 21 K/ps, at the stated density. Of several coolings of each, the amorphous one of lowest energy was annealed by the learned potential PET-MAD. The amorphous ones were 6 from NEP89. VASP, in r²SCAN+rVV10 without spin, then relaxed each glass's atoms at 0 K. Springs hindered gas molecules from forming while it was hot. The density is an input. So fast a quench leaves far more dangling bonds than a real film has, and the composition may really crystallise or unmix.", "cell": "Number 1 of 6. One cell's values scatter about the glass's.", "atoms_in_the_cell": {"B": 60, "Si": 40}, "structure": {"method": "A learned potential's quench, last relaxed in r²SCAN+rVV10 by our DFT code.", "cubic_cell_side_angstrom": 10.884, "positions_angstrom": {"B": [[2.15, 8.1, 4.88], [1.71, 1.12, 10.69], [3.87, 8.29, 4.61], [8.03, 1.84, 9.76], [9.66, 2.55, 4.9], [10.53, 6.91, 2.6], [6.76, 2.38, 8.72], [4.35, 1.89, 4.17], [6.97, 0.43, 1.92], [2.57, 9.72, 4.24], [5.24, 10.72, 1.9], [8.42, 3.4, 5.86], [7.42, 0.54, 0.11], [0.92, 6.18, 7.09], [10.8, 0.72, 8.23], [5.94, 2.63, 7.3], [10.75, 7.55, 6.95], [8.46, 1.65, 6.08], [1.07, 10.65, 7.27], [4.96, 9.56, 5.26], [7.13, 0.84, 5.03], [6.15, 2.18, 4.26], [0.99, 2.12, 8.96], [6.2, 9.06, 6.4], [1.65, 10.28, 2.68], [3.35, 7.3, 6.01], [9.77, 8.53, 2.6], [0.6, 10.01, 8.84], [5.91, 1.08, 0.88], [7.79, 8.25, 0.33], [6.33, 1.57, 10.13], [2.44, 10.19, 8.44], [8.95, 7.32, 3.54], [2.63, 2.17, 7.88], [3.54, 0.77, 8.51], [1.51, 10.31, 10.31], [3.08, 0.13, 10.04], [8.7, 3.8, 4.08], [9.25, 9.0, 0.99], [7.55, 6.59, 2.88], [0.17, 0.44, 9.95], [2.6, 0.61, 7.07], [8.96, 2.31, 3.23], [10.59, 7.9, 1.16], [2.64, 5.07, 3.92], [7.35, 3.03, 3.18], [9.41, 7.75, 10.61], [5.43, 2.59, 0.43], [10.26, 5.95, 6.39], [6.5, 10.16, 5.01], [1.12, 1.56, 7.13], [7.05, 3.77, 4.75], [7.9, 8.25, 2.24], [6.87, 2.44, 5.91], [7.45, 1.31, 3.3], [4.66, 8.34, 6.36], [7.97, 6.66, 10.5], [1.71, 7.62, 6.56], [2.76, 1.97, 9.61], [7.09, 6.91, 1.21]], "Si": [[8.39, 5.08, 0.76], [10.56, 8.13, 8.96], [1.52, 1.51, 1.85], [5.5, 0.84, 8.29], [2.59, 2.94, 3.69], [7.07, 10.02, 7.95], [9.06, 7.31, 5.57], [3.16, 8.33, 7.92], [3.35, 7.89, 0.84], [10.73, 9.94, 3.69], [6.5, 3.76, 1.55], [1.04, 6.02, 9.1], [6.64, 9.66, 3.05], [4.03, 3.36, 10.32], [10.77, 3.93, 9.08], [9.1, 0.66, 4.4], [7.22, 5.87, 8.66], [6.2, 5.58, 4.8], [4.85, 5.1, 8.99], [1.36, 9.06, 0.99], [0.74, 2.63, 5.39], [4.49, 9.87, 0.19], [3.24, 6.7, 9.64], [0.65, 9.29, 5.84], [6.92, 7.1, 6.56], [5.7, 5.87, 2.18], [9.29, 3.12, 10.67], [3.52, 0.27, 2.97], [8.78, 0.88, 7.91], [9.28, 5.33, 2.88], [9.05, 4.61, 7.41], [1.09, 4.96, 5.51], [3.75, 6.87, 3.03], [9.45, 0.08, 0.39], [3.7, 0.29, 5.39], [3.88, 5.34, 5.55], [10.1, 1.96, 1.66], [6.69, 9.58, 10.2], [4.1, 3.58, 7.25], [1.27, 6.63, 3.7]]}}, "density": {"method": "It's an input.", "g_per_cm3": 2.28}, "pressure": {"method": "The static pressure at that density, in r²SCAN+rVV10 by our DFT code.", "known_error": "It was within 1.5 GPa of VASP's in 19 films. It depends on the quench, and isn't a prediction of a deposited film's stress.", "gpa": -3.8}, "thermal_conductivity": {"method": "Calculated by the harmonic theory of Allen and Feldman, in r²SCAN+rVV10 without spin, by our plane-wave PAW DFT code. That relaxed the cell's atoms again at its volume, to 0.003 eV/Å, and found its force constants by perturbation theory, at 500 eV and the k-point (¼, ¼, ¼). They were interpolated to 4×4×4 wavevectors. The long-ranged forces of the Born charges are left out in this cell, where the filled and empty levels at that k-point, which may be a defect's, lie within 0.5 eV, and the levels there are smeared by 0.05 eV. A mode's diffusivity sums its couplings to the others by the heat flux, and we gave that sum's delta function a Gaussian's standard deviation of 1.5 meV, which is four spacings of the lower half of the modes. The modes have Bose–Einstein statistics, and the structure is frozen at every temperature. Anharmonicity, the long free paths of sound waves, any electrons' heat and a film's interfaces are left out.", "known_error": "It failed its check, and can read far too low. For 17 films of silicon nitride, silicon and carbon at room temperature, it gave a median 0.7 of the measured value, and 0.4 to 1.0 for eight in ten. It told them apart no better than one constant does. Hydrogenated silicon came out at a third of the measured value, and a bulk diamond-like carbon at under a tenth. Three carbon films read 0.8 to 1.5 at room temperature, and 0.4 to 0.9 at 100 K.", "cautions": ["Some of these results are doubtful; see the notes after them."], "at_300_k_w_per_m_k": 0.792, "along_x_y_and_z_at_300_k_w_per_m_k": [0.807, 0.774, 0.794], "by_temperature_w_per_m_k": {"100 K": 0.396, "150 K": 0.568, "200 K": 0.677, "250 K": 0.746, "300 K": 0.792, "400 K": 0.845, "500 K": 0.873, "600 K": 0.889}, "notes_on_the_results": {"cautions": ["In this cell, halving or doubling the Gaussian changes the value at 100 K by 16%."]}}, "run_times": ["r²SCAN+rVV10 relaxation, perturbation theory and Allen–Feldman sums in our DFT code (100 atoms): 448 s on 16 vCPUs (AMD EPYC)."]}